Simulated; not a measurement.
{"material": "amorphous SiO₂/largely crystalline HfO₂ with an oxide layer of 50% W and 50% Zr, at 10.9×10¹⁴ cations/cm²", "family": "thinner and thicker dipole layers between amorphous silica and largely crystalline hafnia", "design": {"dopant": "Zr", "codopant": "W", "share": 50, "cations": 12}, "added_cations_1e14_per_cm2": {"W": 5.44, "Zr": 5.44}, "method": "Learned potentials made this structure. NEP89 quenched the two films, and PET-MAD relaxed them, and then, with every mass set to 25 u, melted the middle of the stack at 5000 K, held it at 3200 K for 4.5 ps, cooled it to 1400 K in 9 ps and then to 100 K, and relaxed it. r²SCAN at 500 eV (PAW, Γ point, dipole correction) then relaxed it for up to 12 steps, towards 0.12 eV/Å. Atoms tagged 0 stayed where the potentials put them, and those tagged 2 moved as one body. The undoped stacks' and crystalline oxides' values were calculated beforehand in the DFT code, with the same PAW files. A threshold shift is the vacuum step of a blank, which is the same stack with a layer of HfO₂, less this stack's. The blank's layer has as many cations as this one. What HSE06 adds to the blank is taken from a blank with eight. No cell was tested for whether bonds still join the silica to the hafnia.", "check_against_measurements": "At this dose the method failed its check. With La, Al and Y, mean shifts from the blank were 0.37 V off, where predicting no shift gives 0.29, though the three came out in the measured order. From the stack with no layer, which wasn't the check's zero, they were 0.20 V off. The measured values were interpolated or scaled from other doses, and the other elements and quantities are unchecked at this one. No measured shift was compared for W. No measured shift was compared for Zr.", "limits": "There is no silicon channel, gate metal or fixed charge, and the layer was put at the interface by hand. The potentials have no explicit long-range electrostatics. PET-MAD's energies favour large dipoles more than r²SCAN's do, so it probably exaggerates differences between layers. The slab's free faces can set its gap. The melt's height is fixed by an assumed volume for each oxide, which the added thickness mostly repeats.", "note": "This is one small glass. Its step scatters from glass to glass by 0.6 to 1.2 V, depending on the layer, so only the mean of many is a prediction. A state's shares are as the DFT code divides it among the atoms, and another division would give other shares.", "zero_of_the_shifts": "The blank only adds HfO₂ to HfO₂, which should shift nothing, yet its vacuum step lies 0.41 ± 0.05 V from that of the stack with no layer, for an unknown cause. So the zero of these shifts is unsure by about that much, and those from the blank were mostly more negative than the measured ones. This layer's mean shift is negative from the blank and positive from the stack with no layer, so the calculation doesn't show which way it moves a threshold.", "threshold_shift_of_all_cells_V": {"mean": -0.16, "standard_error": 0.068, "cells": 128, "mean_from_the_stack_with_no_layer": 0.25}, "r2SCAN": {"vacuum_step_hafnia_less_silica_eV": -2.652, "slab_gap_eV": 0.553, "highest_filled_state_shares": {"O": 0.93, "Si": 0.07, "Hf": 0.0, "Zr": 0.0, "W": 0.0}, "lowest_empty_state_shares": {"O": 0.37, "Si": 0.0, "Hf": 0.06, "Zr": 0.01, "W": 0.56}, "threshold_shift_V": 1.54, "largest_force_left_eV_per_angstrom": 0.107, "dopants": {"W": {"effective_coordination_number": 4.68, "oxygen_bond_angstrom": 1.837, "share_of_its_oxygens_on_Si": 0.07, "share_of_its_oxygens_on_Hf": 0.46}, "Zr": {"effective_coordination_number": 5.28, "oxygen_bond_angstrom": 2.073, "share_of_its_oxygens_on_Si": 0.2, "share_of_its_oxygens_on_Hf": 0.43}}, "Si_O_Si_bridges": 44, "oxygens_on_one_Si": 8, "O_O_bonds": 0}, "structure_from_the_learned_potentials": {"cell_angstrom": [10.5, 10.5, 32.0], "elements": "O O O Si O Si Si Si O O O O O O Si O Si Si O O O O O O Si O Si O O Si Si Si O Si O O O Si Si O O O O O O O O Si O O O Si O Si O O O O O O Si O Si O Si O Si O Si O Si O O O O O O O Hf O O O O O O Hf Hf Hf O Hf O Hf O O Hf O O O O O O O O O O Hf O O Hf O O O O Hf O Hf Hf O O O O Hf O Hf O O Hf O O O Hf Hf O O Hf Hf Hf Hf O Hf Hf O O Hf Zr O O O O Zr O O O O O O O O O O Zr O Zr O W O W O O O O O O Zr W O W O O O W W O O Zr O", "tags": "101000111111111001111000110001010101111100111011101011100000001001110000112112112122122211111222121211211222112211112222212112211111212222212221111111111111111111111111111111111111111111", "positions_angstrom": [[4.273, 8.647, 16.996], [4.009, 0.845, 5.936], [1.348, 2.024, 12.539], [4.506, 9.771, 6.051], [3.148, 3.468, 6.403], [2.521, 4.906, 6.999], [3.236, 5.111, 9.996], [9.305, 2.885, 9.434], [3.11, 6.102, 15.788], [9.061, 8.56, 10.338], [9.318, 2.104, 12.842], [1.021, 10.262, 11.583], [1.963, 5.736, 10.839], [7.762, 6.846, 13.435], [5.406, 1.459, 12.46], [4.399, 2.02, 8.296], [7.486, 9.611, 6.242], [3.839, 2.14, 9.86], [4.528, 1.866, 13.752], [2.607, 1.14, 10.237], [5.507, 7.264, 14.918], [7.993, 0.663, 6.101], [10.472, 0.589, 6.485], [8.596, 8.468, 5.828], [4.99, 9.301, 11.327], [7.301, 6.098, 10.885], [9.773, 7.464, 6.384], [3.448, 8.718, 5.339], [9.188, 4.302, 8.513], [1.219, 1.357, 11.044], [3.411, 1.947, 6.998], [8.294, 5.958, 12.18], [0.634, 7.739, 5.494], [0.17, 1.943, 13.682], [2.069, 1.305, 7.656], [3.388, 9.117, 11.125], [1.392, 5.523, 13.445], [7.094, 7.658, 14.648], [0.994, 6.252, 12.062], [8.203, 3.006, 10.597], [2.666, 6.396, 6.291], [0.243, 10.16, 8.881], [5.588, 7.843, 11.643], [3.137, 3.535, 10.252], [9.891, 6.126, 11.816], [9.349, 5.873, 6.311], [5.662, 9.85, 9.958], [1.811, 8.894, 11.116], [1.235, 8.126, 9.86], [8.902, 1.745, 8.379], [4.989, 1.936, 10.97], [9.834, 4.478, 7.024], [4.648, 5.65, 10.575], [8.109, 2.94, 12.208], [0.183, 2.3, 10.177], [1.863, 9.152, 7.18], [10.144, 7.732, 7.96], [6.03, 9.548, 5.469], [9.42, 3.087, 6.219], [0.948, 4.583, 7.173], [9.185, 1.55, 6.779], [3.348, 5.159, 8.357], [5.858, 6.727, 10.483], [7.209, 9.273, 7.805], [2.166, 7.961, 6.065], [6.838, 2.113, 12.717], [10.228, 8.635, 9.312], [8.127, 4.446, 12.753], [1.078, 0.036, 7.541], [4.611, 9.432, 7.648], [5.838, 8.989, 8.603], [5.655, 7.423, 8.991], [0.56, 4.294, 22.934], [8.371, 3.133, 20.827], [1.768, 4.272, 26.608], [4.146, 0.32, 19.413], [8.505, 7.786, 22.784], [4.206, 0.763, 26.658], [5.39, 10.046, 18.007], [5.807, 2.467, 21.23], [1.803, 2.525, 24.651], [9.685, 9.087, 17.093], [1.766, 0.772, 26.605], [7.019, 7.766, 26.609], [0.568, 0.722, 23.012], [5.644, 4.266, 25.135], [0.396, 4.268, 25.133], [8.312, 6.015, 26.233], [5.2, 4.234, 19.213], [7.284, 2.534, 22.558], [6.035, 9.711, 21.101], [2.024, 5.856, 22.499], [0.784, 5.689, 20.887], [4.209, 4.265, 26.659], [5.644, 0.764, 25.136], [9.457, 0.768, 26.661], [1.74, 0.803, 20.918], [1.805, 9.516, 24.651], [0.679, 9.246, 20.916], [9.46, 4.267, 26.658], [8.523, 0.91, 22.399], [0.962, 7.692, 22.874], [9.776, 2.52, 24.843], [3.272, 0.836, 22.913], [3.618, 6.27, 21.32], [8.31, 9.514, 26.234], [9.78, 9.52, 24.845], [4.527, 2.514, 24.845], [7.417, 9.608, 22.529], [3.131, 4.14, 22.667], [7.054, 6.017, 24.649], [9.778, 6.017, 24.839], [3.61, 9.042, 21.572], [4.701, 4.307, 21.289], [5.947, 7.762, 22.872], [7.999, 7.965, 18.039], [8.309, 2.517, 26.235], [4.529, 9.514, 24.843], [7.055, 9.511, 24.652], [7.019, 4.269, 26.605], [1.768, 7.765, 26.602], [4.667, 0.752, 21.444], [1.805, 6.013, 24.646], [10.093, 0.552, 21.048], [8.797, 5.91, 21.142], [4.529, 6.014, 24.842], [0.393, 0.77, 25.135], [6.037, 0.762, 23.066], [3.318, 8.488, 14.012], [5.928, 4.331, 22.976], [1.978, 9.67, 22.469], [1.977, 2.392, 22.414], [9.46, 7.765, 26.655], [9.343, 1.02, 19.129], [0.396, 7.766, 25.13], [5.647, 7.764, 25.136], [3.06, 6.014, 26.231], [3.059, 2.516, 26.234], [4.209, 7.764, 26.659], [7.32, 6.048, 22.593], [3.06, 9.513, 26.233], [7.052, 2.515, 24.652], [7.016, 0.765, 26.605], [5.106, 7.8, 20.957], [0.922, 8.644, 17.93], [6.041, 8.283, 19.008], [3.417, 2.552, 20.804], [8.639, 1.264, 16.236], [9.902, 4.491, 19.325], [2.524, 1.548, 19.091], [1.384, 7.874, 12.375], [9.715, 7.599, 19.099], [8.734, 9.43, 20.908], [1.778, 6.85, 18.694], [5.109, 0.641, 16.188], [7.949, 3.215, 17.924], [1.827, 8.446, 16.067], [8.534, 4.259, 22.937], [0.659, 5.114, 16.932], [0.004, 0.438, 14.353], [9.876, 7.722, 21.214], [0.406, 3.069, 14.788], [8.907, 9.814, 15.342], [2.073, 3.841, 18.932], [3.807, 7.696, 15.524], [6.376, 1.338, 18.584], [6.559, 4.467, 18.065], [5.857, 4.556, 16.519], [3.118, 1.874, 17.216], [7.264, 9.257, 14.408], [10.087, 8.464, 14.479], [7.414, 9.929, 17.51], [2.518, 0.443, 14.924], [1.304, 9.239, 14.201], [3.725, 1.596, 15.457], [6.098, 5.974, 20.998], [9.711, 4.236, 21.378], [1.49, 10.426, 18.411], [5.355, 10.341, 12.484], [3.19, 3.388, 15.218], [0.964, 5.189, 18.709], [8.063, 1.344, 17.929], [7.394, 5.998, 18.379], [7.808, 7.469, 16.114], [1.646, 4.574, 15.146], [0.314, 2.69, 21.094]]}, "structure_after_r2SCAN": {"cell_angstrom": [10.5, 10.5, 32.0], "elements": "O O O Si O Si Si Si O O O O O O Si O Si Si O O O O O O Si O Si O O Si Si Si O Si O O O Si Si O O O O O O O O Si O O O Si O Si O O O O O O Si O Si O Si O Si O Si O Si O O O O O O O Hf O O O O O O Hf Hf Hf O Hf O Hf O O Hf O O O O O O O O O O Hf O O Hf O O O O Hf O Hf Hf O O O O Hf O Hf O O Hf O O O Hf Hf O O Hf Hf Hf Hf O Hf Hf O O Hf Zr O O O O Zr O O O O O O O O O O Zr O Zr O W O W O O O O O O Zr W O W O O O W W O O Zr O", "tags": "101000111111111001111000110001010101111100111011101011100000001001110000112112112122122211111222121211211222112211112222212112211111212222212221111111111111111111111111111111111111111111", "positions_angstrom": [[4.371, 8.944, 16.915], [4.009, 0.845, 5.936], [1.484, 2.118, 12.464], [4.506, 9.771, 6.051], [3.148, 3.468, 6.403], [2.521, 4.906, 6.999], [3.263, 5.116, 9.984], [9.37, 2.885, 9.409], [3.343, 6.35, 15.641], [9.174, 8.535, 10.423], [9.521, 2.561, 12.972], [1.144, 10.29, 11.588], [1.95, 5.734, 10.75], [7.86, 6.993, 13.346], [5.622, 1.489, 12.295], [4.399, 2.02, 8.296], [7.486, 9.611, 6.242], [3.938, 2.173, 9.854], [4.754, 2.152, 13.49], [2.746, 1.144, 10.264], [5.675, 7.68, 14.847], [7.993, 0.663, 6.101], [10.472, 0.589, 6.485], [8.596, 8.468, 5.828], [5.005, 9.314, 11.303], [7.329, 6.165, 10.812], [9.773, 7.464, 6.384], [3.448, 8.718, 5.339], [9.188, 4.302, 8.513], [1.33, 1.393, 11.005], [3.411, 1.947, 6.998], [8.296, 6.025, 12.115], [0.634, 7.739, 5.494], [0.383, 2.151, 13.671], [2.069, 1.305, 7.656], [3.43, 9.085, 11.035], [1.501, 5.556, 13.34], [7.251, 7.959, 14.461], [1.013, 6.273, 11.976], [8.353, 3.074, 10.625], [2.666, 6.396, 6.291], [0.243, 10.16, 8.881], [5.611, 7.866, 11.652], [3.219, 3.546, 10.29], [9.914, 6.046, 11.806], [9.349, 5.873, 6.311], [5.707, 9.859, 9.953], [1.854, 8.89, 11.028], [1.291, 8.138, 9.772], [8.902, 1.745, 8.379], [5.211, 2.005, 10.829], [9.834, 4.478, 7.024], [4.65, 5.682, 10.593], [8.21, 3.053, 12.224], [0.276, 2.288, 10.117], [1.863, 9.152, 7.18], [10.144, 7.732, 7.96], [6.03, 9.548, 5.469], [9.42, 3.087, 6.219], [0.948, 4.583, 7.173], [9.185, 1.55, 6.779], [3.348, 5.159, 8.357], [5.86, 6.751, 10.479], [7.209, 9.273, 7.805], [2.166, 7.961, 6.065], [7.119, 1.941, 12.616], [10.236, 8.626, 9.313], [7.92, 4.551, 12.717], [1.078, 0.036, 7.541], [4.611, 9.432, 7.648], [5.838, 8.989, 8.603], [5.655, 7.423, 8.991], [1.045, 4.528, 22.559], [8.8, 3.395, 20.474], [2.276, 4.532, 26.246], [4.487, 0.549, 19.143], [8.983, 8.059, 22.44], [4.715, 1.023, 26.296], [5.651, 10.336, 17.654], [6.247, 2.735, 20.873], [2.311, 2.785, 24.289], [9.992, 9.415, 16.974], [2.275, 1.032, 26.242], [7.528, 8.026, 26.247], [1.022, 0.975, 22.655], [6.153, 4.526, 24.773], [0.904, 4.528, 24.77], [8.821, 6.275, 25.87], [5.557, 4.576, 18.847], [7.744, 2.776, 22.191], [6.509, 9.987, 20.748], [2.506, 6.118, 22.143], [1.242, 5.995, 20.56], [4.718, 4.525, 26.297], [6.152, 1.024, 24.774], [9.966, 1.028, 26.298], [2.237, 1.033, 20.642], [2.313, 9.776, 24.288], [1.171, 9.464, 20.47], [9.968, 4.527, 26.296], [9.004, 1.168, 21.964], [1.433, 7.967, 22.526], [10.284, 2.779, 24.48], [3.754, 1.115, 22.579], [4.079, 6.545, 20.982], [8.819, 9.774, 25.872], [10.289, 9.78, 24.483], [5.036, 2.774, 24.483], [7.908, 9.877, 22.146], [3.609, 4.418, 22.33], [7.563, 6.277, 24.287], [10.287, 6.277, 24.477], [4.09, 9.3, 21.28], [5.156, 4.574, 20.937], [6.432, 8.031, 22.518], [8.372, 8.295, 17.838], [8.818, 2.776, 25.873], [5.038, 9.774, 24.48], [7.564, 9.771, 24.289], [7.527, 4.529, 26.243], [2.277, 8.025, 26.24], [5.115, 1.013, 21.087], [2.314, 6.273, 24.284], [10.573, 0.8, 20.596], [9.267, 6.161, 20.845], [5.038, 6.274, 24.48], [0.902, 1.03, 24.773], [6.534, 1.028, 22.707], [3.416, 8.66, 13.837], [6.416, 4.591, 22.616], [2.441, 9.943, 22.096], [2.435, 2.652, 22.076], [9.969, 8.025, 26.293], [9.526, 1.336, 18.848], [0.904, 8.026, 24.768], [6.156, 8.024, 24.773], [3.568, 6.274, 25.869], [3.568, 2.776, 25.871], [4.718, 8.024, 26.297], [7.786, 6.311, 22.239], [3.569, 9.773, 25.871], [7.561, 2.775, 24.29], [7.524, 1.025, 26.243], [5.554, 8.068, 20.605], [1.249, 9.032, 17.803], [6.403, 8.561, 18.69], [3.837, 2.856, 20.465], [8.856, 1.559, 15.917], [10.311, 4.768, 19.052], [2.889, 1.91, 18.786], [1.412, 7.886, 12.288], [10.167, 7.744, 18.8], [9.213, 9.645, 20.51], [2.216, 7.204, 18.414], [5.407, 0.726, 15.758], [8.252, 3.566, 17.575], [2.035, 8.747, 15.914], [9.018, 4.489, 22.598], [0.867, 5.544, 16.67], [0.155, 0.613, 14.217], [10.371, 7.95, 20.898], [0.791, 3.147, 14.85], [9.067, 10.028, 15.188], [2.456, 4.23, 18.514], [3.926, 7.992, 15.405], [6.572, 1.714, 18.14], [6.914, 4.853, 17.7], [6.245, 5.046, 16.15], [3.676, 2.045, 17.021], [7.498, 9.522, 14.114], [10.276, 8.643, 14.394], [7.709, 10.247, 17.24], [2.724, 0.701, 14.722], [1.426, 9.452, 13.971], [4.018, 1.791, 15.166], [6.565, 6.244, 20.65], [10.157, 4.462, 21.012], [1.625, 10.938, 18.203], [5.314, 10.409, 12.432], [3.516, 3.597, 15.096], [1.332, 5.591, 18.407], [8.292, 1.682, 17.602], [7.83, 6.314, 18.101], [8.055, 7.899, 15.91], [1.93, 4.756, 15.042], [0.794, 2.923, 20.68]]}, "run_times": ["melt and quench of 2 cells with the learned potential PET-MAD, 64 runs (186 atoms): 4,592 to 6,851 s each on 4 vCPUs (AMD EPYC).", "r²SCAN relaxation, 128 runs (186 atoms): 148 to 1,033 s each on 16 vCPUs (AMD EPYC, Intel Xeon).", "HSE06 single point, 4 runs (186 atoms): 611 to 1,264 s each on 16 vCPUs (AMD EPYC, Intel Xeon)."]}